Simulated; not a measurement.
{"formula": "TlPmCdCl6", "space_group": "P-31c", "property": "refractive index and optical absorption", "method": {"name": "r²SCAN+rVV10 by independent particles, moved to HSE06's gap, without excitons, local fields, phonons or spin–orbit coupling", "program": "our DFT code", "known_error": "We have no test with 4f electrons held in the core, and in our tests on 54 other crystals with direct gaps over 1.2 eV, it missed the refractive index measured below the gap by 3% on average."}, "notes": ["If p, d or f levels of Tl form a band edge, spin–orbit coupling mixes them, which can brighten a weak or forbidden transition, though not one that parity forbids, and can shrink the spread between polarisations. The 4f electrons of Pm are held in the core, so every transition from or to them is missing, and the real crystal can absorb light below these onsets.", "The onsets rest on HSE06's gap, which is too narrow in such halides, and leave out excitons, which lower a real edge and so take back part of that error. In our tests on five, that gap lay from 1.5 eV under the measured edge of absorption to 0.3 above it.", "In our tests on five halides of Tl or Pb, HSE06's gap with the coupling was 0.4 to 1.0 eV narrower than the measured one.", "The remaining notes are on the crystal's structure and ground state.", "Pm is calculated as trivalent, with its 4f electrons held in the core, so their moment and levels are left out. Its PAW file is pslibrary's, regenerated with an added f projector that was set by agreement with VASP.", "The gap in r²SCAN+rVV10 is usually too narrow, but the 4f levels that are left out, above all Pr's and Tb's, can really lie inside a wide gap, and make the real one narrower still.", "The ground state's values with spin–orbit coupling are our DFT code's without it, plus the changes that VASP finds in r²SCAN, since our DFT code can't add it with our PAW files that hold 4f electrons in the core."], "structure": {"cell": {"a": 6.983, "c": 13.2}, "sites": [["Tl", "2b", 0, 0, 0], ["Pm", "2c", "1/3", "2/3", 0.25], ["Cd", "2d", "2/3", "1/3", 0.25], ["Cl", "12i", 0.0098, 0.3803, 0.6336]], "relaxed_in": "r²SCAN+rVV10", "starting_structure": "a calculated one from the Alexandria database"}, "values": {"refractive_index_at_long_wavelengths": 1.81, "electronic_permittivity": 3.27, "refractive_index_at_589_nm": 1.85, "refractive_index_at_589_nm_by_polarisation": {"across c": 1.85, "along c": 1.84}, "birefringence_at_long_wavelengths": 0.014, "birefringence_at_589_nm": 0.015, "abbe_number": 29, "onset_of_direct_absorption_at_1_per_μm_eV": 4.97, "onset_above_band_gap_eV": 0.39, "onset_of_direct_absorption_at_10_per_μm_eV": 5.54, "direct_absorption_at_589_nm_per_μm": 0, "efficiency_of_an_ideal_solar_cell_0.5_μm_thick_by_direct_absorption_percent": 0.0}, "ground_state": {"method": "r²SCAN+rVV10", "program": "our DFT code", "energy_above_hull_meV_per_atom": 76, "magnetic_order_without_4f_moments": "none"}, "notes_on_the_results": {"notes": ["Every transition is moved up by 0.67 eV, which makes the least direct gap 4.57 eV, as in HSE06. That is also its band gap.", "The transition across r²SCAN+rVV10's least direct gap, at Γ, is weak: its Kane energy 2|p|²/m is 0.47 eV, as a mean over polarisations (0.00 across c and 1.4 along c). The first transition at that point whose mean Kane energy is 1 eV or more lies 1.21 eV higher.", "Direct absorption that is under 1 per μm, but can still matter in a thick piece, begins at the least direct gap of 4.57 eV.", "Some polarisation reaches 1 per μm at 4.63 eV, and at 5.00 eV all of them do, a spread of 0.37 eV. By axis, it is first reached at 5.00 eV across c and 4.63 eV along c.", "Up to 12 eV, the mean ε₂, smoothed by 0.1 eV, has peaks of 5.3 at 6.7 eV, 4.4 at 7.7 eV, 4.0 at 9.4 eV and 3.5 at 10.5 eV."]}, "run_times": {"this_property": ["Our DFT code, HSE06 single point with band energies (18 atoms, 12 k-points, bands at 4 k-points): 2.4 min on 16 vCPUs (Intel Xeon).", "Our DFT code, r²SCAN+rVV10 single point with independent-particle optics (18 atoms, 48 k-points, 193 bands, k·p interpolation between the k-points): 2.7 min on 4 vCPUs (Intel Xeon).", "Our DFT code, r²SCAN+rVV10 single point with independent-particle optics (18 atoms, 48 k-points, 1 k-point for the optics, 57 empty bands): 58 s on 4 vCPUs (Intel Xeon).", "Together these used 52 vCPU-minutes."]}}